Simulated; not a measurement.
{"formula": "Cs2CeCl4F2", "space_group": "C2/m", "property": "Bader charges", "method": {"name": "r²SCAN+rVV10, with Bader's analysis of the density", "program": "our DFT code", "known_error": "In our tests on over 100 crystals, our DFT code's and VASP's mean charges of an element differed by 0.01 e in the median, and by about 0.3 e at most, in perchlorates, where our DFT code's match a calculation with all the electrons."}, "notes": ["A Bader charge is not an oxidation state: in a salt it's usually smaller, and in an alloy it also counts how the atoms share the space.", "Our own script averages the atoms' charges, and gives any maximum of the density on a bond between two like atoms of a non-metal or metalloid to those atoms.", "The remaining notes are on the crystal's structure and ground state.", "The gap of a halide in r²SCAN+rVV10 is typically 25 to 35% too narrow, by our tests."], "values": {"mean_charges_e": {"Cs": 0.89, "Ce": 2.37, "Cl": -0.69, "F": -0.7}, "mean_basin_volumes_Å3": {"Cs": 36.6, "Ce": 16.9, "Cl": 33.1, "F": 18.5}}, "structure": {"cell": {"a": 11.936, "b": 7.576, "c": 5.843, "beta": 100.42}, "sites": [["Cs", "4i", 0.3341, 0, 0.6782], ["Ce", "2a", 0, 0, 0], ["Cl", "8j", 0.1007, 0.2534, 0.7945], ["F", "4i", 0.1398, 0, 0.2736]], "relaxed_in": "r²SCAN+rVV10", "starting_structure": "a calculated one, made by putting other elements into a structure from the Materials Project or the Crystallography Open Database and relaxing it with the learned potential PET-OMat"}, "ground_state": {"method": "r²SCAN+rVV10", "program": "our DFT code", "energy_above_hull_meV_per_atom": 27, "magnetic_order": "none"}, "run_times": {"this_property": ["Our DFT code, r²SCAN+rVV10 single point with Bader charges (9 atoms, 180 k-points): 16 s on 16 vCPUs (Intel Xeon)."]}}